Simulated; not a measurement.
{"formula": "CsH", "space_group": "Fm-3m", "property": "relaxed structure and ground state", "method": {"name": "vdW-DF-cx", "program": "VASP 6.6.1", "in_general": "The crystal is relaxed with density functional theory in VASP, a plane-wave PAW code, using vdW-DF-cx, a nonlocal van der Waals functional, with spin. DFT starts from a learned potential's guess (PET-MAD or PET-OMat) where that lies near the starting structure, and from the starting structure too where the guess goes far. A few collinear magnetic orders are tried wherever a moment survives, and the relaxation keeps the starting symmetry unless such an order lowers it. All this is at 0 K, for perfectly ordered crystals, without zero-point energy, spin–orbit coupling or a Hubbard U. VASP gives the energies, forces and stresses, and our own optimiser moves the atoms and the cell, with the stress corrected for the finite cutoff."}, "structure": {"cell": {"a": 6.291}, "sites": [["Cs", "4a", 0, 0, 0], ["H", "4b", 0.5, 0.5, 0.5]], "relaxed_in": "vdW-DF-cx", "starting_structure": "a measured one from the Crystallography Open Database", "before_relaxation": {"space_group": "Fm-3m", "cell": {"a": 6.376}, "sites": [["Cs", "4a", 0, 0, 0], ["H", "4b", 0.5, 0.5, 0.5]]}}, "values": {"volume_Å3_per_atom": 31.13, "density_g_per_cm3": 3.57, "formation_energy_eV_per_atom": -0.262, "band_gap_eV": 2.33, "least_direct_gap_eV": 2.33, "magnetic_order": "none"}, "measured": ["Measured at an unlisted temperature: a = 6.376 Å (Wyckoff, Crystal Structures, volume 1, 1963; COD 9008622). The relaxed volume is 4.0% smaller."], "notes_on_the_results": {"notes": ["Relaxed CsH: space group Fm-3m, 2 atoms in the primitive cell, 31.13 Å³ per atom, 3.57 g/cm³", "Neighbours: Cs has 6 H at 3.15 Å [CsH₆ octahedron]. H has 6 Cs at 3.15 Å.", "Formation energy: −0.262 eV per atom, from bcc Cs (space group Im-3m) and H₂ molecules.", "Magnetism: no moments survive from a start with parallel spins.", "Band gap (vdW-DF-cx): 2.33 eV, direct, at L."]}, "run_times": {"this_calculation": ["VASP, vdW-DF-cx single point, 2 runs (2 atoms): 14 s (7×7×7 k-mesh) and 22 s (4×4×4 k-mesh, spin-polarised, light settings) on 16 vCPUs (Intel Xeon).", "The learned potential PET-OMat, finite-difference Hessian to precondition DFT's relaxation (2 atoms): 11 s on 4 vCPUs (AMD EPYC).", "VASP, vdW-DF-cx relaxation (2 atoms, 4×4×4 k-mesh, 3 steps): 32 s on 16 vCPUs (Intel Xeon).", "VASP, vdW-DF-cx single point with band energies (2 atoms, 5×5×5 k-mesh, bands at 73 k-points): 19 s on 16 vCPUs (AMD EPYC).", "Together these used 24 vCPU-minutes."]}}